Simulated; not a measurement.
{"formula": "Sn2TeAt2", "space_group": "R-3m", "property": "refractive index and optical absorption", "method": {"name": "r²SCAN+rVV10 by independent particles, moved to HSE06's gap, without excitons, local fields, phonons or spin–orbit coupling", "program": "dft", "known_error": "In our test on PbTe, whose gap spin–orbit coupling nearly closes, this method falsely made it a solar cell of 28% efficiency."}, "notes": ["Local fields would lower the index and the absorption most for light polarised perpendicular to its layers. In our tests on four layered semiconductors, that index less the one within the layers was 0.2 to 0.6 too high, so a large birefringence may be half the real one, and a small one many times too small or of the wrong sign. If p, d or f levels of Te and At form a band edge, spin–orbit coupling mixes them, which can brighten a weak or forbidden transition, though not one that parity forbids, and can shrink the spread between polarisations.", "The onsets share the error of HSE06's gap. We have no test against measurement on compounds of Po or At, and in our tests on 56 of Tl, Pb or Bi, HSE06 without spin–orbit coupling missed the measured gap by 0.5 eV on average, and was usually too wide.", "The remaining notes are on the crystal's structure and ground state.", "Nearly all the compounds of At from which the hull is built are copies of like elements' compounds, so a missing competing phase is likelier than usual.", "Spin–orbit coupling, left out unless a result names it, is strong in At. In our r²SCAN tests it raised four astatides' formation energies by 0.2 eV per At atom, lowered KAtF₄'s by as much, and narrowed the astatides' gaps by up to 0.9 eV.", "The ground state's two gaps alone don't show whether spin–orbit coupling has inverted the bands.", "Without spin–orbit coupling, a narrow gap in r²SCAN+rVV10 of a compound of Sb, Te, Hg or Tl can be too wide as well as too narrow.", "With spin–orbit coupling a gap in r²SCAN+rVV10 is usually too narrow, unless the bands are inverted, so it needn't be nearer the real one than the gap without."], "caution": "Some of these results are doubtful; see the notes after them.", "structure": {"cell": {"a": 4.508, "c": 32.584}, "sites": [["Sn", "6c", 0, 0, 0.3891], ["Te", "3a", 0, 0, 0], ["At", "6c", 0, 0, 0.2172]], "relaxed_in": "r²SCAN+rVV10", "starting_structure": "a guess, made by putting other elements into another crystal's structure, with its cell estimated from like compounds, by learned potentials and a fit to DFT's volumes"}, "values": {"refractive_index_at_long_wavelengths": 3.84, "electronic_permittivity": 14.7, "refractive_index_at_589_nm": 5.48, "refractive_index_at_589_nm_by_polarisation": {"across c": 5.85, "along c": 4.66}, "birefringence_at_long_wavelengths": 0.173, "birefringence_at_589_nm": 1.184, "abbe_number": null, "onset_of_direct_absorption_at_1_per_μm_eV": 1.31, "onset_above_band_gap_eV": 0.44, "onset_of_direct_absorption_at_10_per_μm_eV": 1.75, "direct_absorption_at_589_nm_per_μm": 29, "efficiency_of_an_ideal_solar_cell_0.5_μm_thick_by_direct_absorption_percent": 21.2}, "ground_state": {"method": "r²SCAN+rVV10", "program": "dft", "energy_above_hull_meV_per_atom": 8, "magnetic_order": "none"}, "notes_on_the_results": {"notes": ["Spin–orbit coupling takes much of HSE06's gap, so this spectrum, which lacks it, may be far from the real one.", "Every transition is moved up by 0.19 eV, which makes the least direct gap 0.87 eV, as in HSE06. That is also its band gap.", "The transition across r²SCAN+rVV10's least direct gap, at Γ, is weak: its Kane energy 2|p|²/m is 0.74 eV, as a mean over polarisations (0.00 across c and 2.2 along c). The first transition at that point whose mean Kane energy is 1 eV or more lies 0.61 eV higher.", "Direct absorption that is under 1 per μm, but can still matter in a thick piece, begins at the least direct gap of 0.87 eV.", "Some polarisation reaches 1 per μm at 1.22 eV, and at 1.33 eV all of them do, a spread of 0.11 eV. By axis, it is first reached at 1.33 eV across c and 1.22 eV along c.", "Up to 8 eV, the mean ε₂, smoothed by 0.1 eV, has peaks of 26 at 2.4 eV and 5.6 at 7.4 eV.", "Light of 589 nm lies above the direct gap, so the index there is the real part of a complex one, which we haven't tested and which can change fast with the wavelength. The mean index doesn't rise from 656 nm to 486, where it is 5.12 and 4.50, so it has no Abbe number.", "Sunlight (AM1.5G) offers 52.1 mA/cm² above the band gap of 0.87 eV, of which a film 500 nm thick on a mirror, with no reflection at its front, absorbs 39.8. With only the radiative loss of a perfect absorber with that gap, a film's efficiency would be 21.2%.", "Spin–orbit coupling, which is left out, narrows the least direct gap by 0.38 eV, and may move the onsets by as much. A solar cell's efficiency could be far from this one.", "Spin–orbit coupling may invert these bands, which would make this spectrum's edge false."]}, "run_times": {"this_property": ["HSE06 single point with band energies (5 atoms, 100 k-points, bands at 4 k-points): 44 s on 16 vCPUs (Intel Xeon).", "r²SCAN+rVV10 single point with independent-particle optics, 2 runs (5 atoms, 242 k-points): 30 s (1 k-point for the optics, 10 empty bands) and 5.2 min (33 empty bands, k·p interpolation between the k-points) on 4 vCPUs (Intel Xeon).", "Together these used 34 vCPU-minutes."]}}